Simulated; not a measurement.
{"formula": "Ba2AlNbO6", "space_group": "Fm-3m", "property": "lattice thermal conductivity", "of": {"temperature_K": 600}, "method": {"name": "the phonons' Boltzmann equation with three-phonon, four-phonon and isotope scattering, and wave-like tunnelling between branches, on forces from r²SCAN", "program": "The DFT code, phono3py 4.13 and FourPhonon 1.3, with our own scripts for the force constants", "known_error": "In our test of r²SCAN near 300 K on 7 crystals with such strongly damped phonons, it was typically a factor of 1.4 from the measured value, and mostly too low."}, "notes": ["The crystal is taken as perfectly ordered, and any mixing of its elements on one kind of site, as in a solid solution, would usually lower the conductivity, and greatly if their masses differ widely.", "The conductivity is a mean over directions, for the perfect lattice as it is at 0 K, whether or not that survives to this temperature.", "The force constants were fitted to the forces in 52 randomly displaced supercells, with Born charges found by perturbation theory with r²SCAN.", "The strongest bonds set the cubic forces' share, which says little of a loosely held atom.", "The carriers' medians are weighted by the heat that each mode carries, and that of the free path needn't be the product of the other two. These medians follow whichever modes still carry the heat, so more scattering can raise them.", "Branches are counted from the lowest at each wavevector.", "The phonons' mesh has 729 wavevectors, and a listed mode's share of the heat is that of all its equivalent wavevectors together. The modes nearest Γ also stand for the longer waves that the mesh misses, so their shares, and those of the lowest frequencies, depend on the mesh.", "Tunnelling between branches is in the conductivity, and is left out of the shares of the heat and of the medians.", "Wavevectors q are in the reciprocal axes of the conventional cell.", "The remaining notes are on the crystal's structure and ground state.", "In a wide-gap oxide of Ti, V, Nb, Ta, Mo or W, the gap in r²SCAN is typically 0 to 15% below the measured edge of absorption, by our tests."], "caution": "Some of these results are doubtful; see the notes after them.", "values": {"conductivity_W_per_m_K": 4.3, "isotopically_pure_conductivity_W_per_m_K": 4.3, "conductivity_in_100_nm_grains_W_per_m_K": 3.3, "frequency_below_which_heat_is_carried_in_100_nm_grains_cm-1": {"50%": 99, "90%": 343}, "percent_of_heat_by_the_lowest_three_branches_in_100_nm_grains": 59, "lattice_thermal_diffusivity_mm2_per_s": 1.4, "isochoric_heat_capacity_MJ_per_m3_K": 3.06, "heat_carriers": {"median_free_path_nm": 18, "median_speed_km_per_s": 3.6, "median_lifetime_ps": 4.1, "percent_of_heat_capacity_that_carries_half_the_heat": 0.65}, "frequency_below_which_heat_is_carried_cm-1": {"50%": 78, "90%": 315}, "percent_of_heat_by_frequency_cm-1": {"0 to 50": 20, "50 to 100": 45, "100 to 150": 10, "150 to 200": 2, "200 to 250": 7, "250 to 300": 5, "300 to 350": 4, "350 to 400": 3, "over 400": 4}, "percent_of_heat_by_branch": {"1": 19, "2": 27, "3": 23, "4": 1, "5": 2, "6": 2, "7 to 30": 25}, "modes_that_carry_the_most_heat": [{"branch": 3, "at": "q = (1/9, 1/9, 1/9)", "equivalent_wavevectors": 8, "frequency_cm-1": 59, "speed_km_per_s": 6.9, "lifetime_ps": 14, "percent_of_heat": 11.7}, {"branch": 1, "at": "q = (2/9, 0, 0)", "equivalent_wavevectors": 6, "frequency_cm-1": 42, "speed_km_per_s": 4.2, "lifetime_ps": 32, "percent_of_heat": 7.0}, {"branch": 2, "at": "q = (2/9, 0, 0)", "equivalent_wavevectors": 6, "frequency_cm-1": 42, "speed_km_per_s": 4.2, "lifetime_ps": 32, "percent_of_heat": 7.0}, {"branch": 2, "at": "q = (2/9, 2/9, 0)", "equivalent_wavevectors": 12, "frequency_cm-1": 57, "speed_km_per_s": 3.8, "lifetime_ps": 20, "percent_of_heat": 5.8}, {"branch": 2, "at": "q = (1/3, 1/9, 1/9)", "equivalent_wavevectors": 24, "frequency_cm-1": 63, "speed_km_per_s": 3.5, "lifetime_ps": 8.5, "percent_of_heat": 4.0}, {"branch": 3, "at": "q = (1/3, 1/9, 1/9)", "equivalent_wavevectors": 24, "frequency_cm-1": 99, "speed_km_per_s": 5.2, "lifetime_ps": 3.5, "percent_of_heat": 3.6}, {"branch": 3, "at": "q = (2/9, 2/9, 0)", "equivalent_wavevectors": 12, "frequency_cm-1": 89, "speed_km_per_s": 5.8, "lifetime_ps": 4.5, "percent_of_heat": 3.1}, {"branch": 1, "at": "q = (1/9, 1/9, 1/9)", "equivalent_wavevectors": 8, "frequency_cm-1": 30, "speed_km_per_s": 3.6, "lifetime_ps": 12, "percent_of_heat": 2.9}], "heat_capacity_weighted_anharmonic_linewidth_percent_of_frequency": 4.6, "cubic_forces_at_classical_thermal_displacements_percent_of_harmonic": 18, "four_phonon_percent_of_heat_carrying_phonons_scattering": 9, "tunnelling_percent_of_conductivity": 15}, "structure": {"cell": {"a": 7.976}, "sites": [["Ba", "8c", 0.25, 0.25, 0.25], ["Al", "4a", 0, 0, 0], ["Nb", "4b", 0.5, 0.5, 0.5], ["O", "24e", 0.2476, 0, 0]], "relaxed_in": "r²SCAN", "starting_structure": "a calculated one from the Alexandria database"}, "ground_state": {"method": "r²SCAN", "program": "dft", "energy_above_hull_meV_per_atom": 10, "magnetic_order": "none"}, "notes_on_the_results": {"notes": ["The conductivity would be 9% higher without four-phonon scattering, and unchanged in the relaxation-time approximation.", "Our own correction for the longest sound waves, which phono3py's mesh samples poorly, gives 13% of the conductivity.", "The grains' walls are taken to scatter every phonon. The conductivity in grains includes 0.64 W/(m K) of tunnelling, which was calculated again with the walls' scattering added to the modes' widths.", "Tunnelling isn't calculated again for the mean values without four-phonon scattering and with one isotope of each element, but is held at 0.65 W/(m K).", "By the fitted force constants, the lowest optical mode at Γ is 140 cm⁻¹, with 100% of its kinetic energy on Ba; and the lowest mode of the waves that double the cell, at L, is 99 cm⁻¹, moving the atoms mostly across the wavevector, with 78% of its kinetic energy on Ba and 16% on Nb. A mode can be low because its atoms are heavy, so these shares needn't show which atom is held most loosely.", "At 600 K its phonons are strongly damped. Heat then also shifts their frequencies, which is left out, and can change the value by a third or more.", "A separate calculation of its harmonic spectrum, by frozen waves, found no imaginary mode at its own wavevectors."]}, "run_times": {"this_property": ["Drawing of randomly displaced supercells: 1 s on 4 vCPUs (AMD EPYC).", "r²SCAN single point, 40 runs: from 12 s (30 atoms, 9 k-points) to 29 s (50 atoms, 2×2×2 k-mesh) on 4 vCPUs (AMD EPYC), summing to 14 min.", "r²SCAN single point, 16 runs (50 atoms): from 7 s to 11 s (both of those: 9 k-points) on 16 vCPUs (AMD EPYC), summing to 2.5 min.", "r²SCAN DFPT permittivity and Born charges with their ground state (10 atoms, 4×4×4 k-mesh, further k-points of its own for the field's response): 14 s on 4 vCPUs (AMD EPYC).", "phono3py and FourPhonon, phonon Boltzmann transport with three-phonon scattering and randomly sampled four-phonon processes, after a fit of force constants to given forces (10 atoms, 729 three-phonon q-points): 42 s on 16 vCPUs (AMD EPYC).", "Together these used 1.8 vCPU-hours."]}}